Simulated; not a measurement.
{"formula": "Ga2SnGeS6", "space_group": "Fdd2", "property": "the gap in a hybrid whose share of exact exchange follows the crystal's screening", "method": {"name": "a dielectric-dependent hybrid, starting from the crystal as relaxed in r²SCAN+rVV10", "program": "dft", "run_in": "DD-r²SCANH with spin–orbit coupling", "in_general": "DD-r²SCANH is r²SCAN with a share 1/ε∞ of exact exchange at every range. Elements beyond Ni bring spin–orbit coupling, except beside some lanthanides. Zero-point motion, narrowing wide gaps by up to 1 eV, is omitted. Allowing for both, over 39 solids (Riemelmoser et al., 2026, Nat. Commun. 17, 8323) its mean error was 0.1 eV for gaps under 4.5 eV and 0.4 above. HSE06 rivals it only below 2 eV. The DFT code gives the permittivity and the levels, and our own scripts find the band edges among them.", "caveats": ["This hybrid has no fitted number, but its authors chose r²SCAN as its base by agreement with measured band gaps, and this crystal may have been among those compared."]}, "structure": {"cell": {"a": 7.167, "b": 45.27, "c": 11.646}, "sites": [["Ga", "16b", 0.0075, 0.1844, 0], ["Ga", "16b", 0.0268, 0.1336, 0.2306], ["Sn", "16b", 0.04, 0.3256, 0.0976], ["Ge", "8a", 0, 0, 0.3129], ["Ge", "8a", 0, 0, 0.8022], ["S", "16b", -0.0021, 0.0397, 0.2031], ["S", "16b", 0.0135, 0.3695, 0.924], ["S", "16b", -0.0049, 0.1441, 0.8933], ["S", "16b", 0.0074, 0.2544, 0.1773], ["S", "16b", 0.0172, 0.0392, 0.6861], ["S", "16b", 0.0923, 0.1809, 0.1857]], "relaxed_in": "r²SCAN+rVV10", "starting_structure": "a calculated one from the Materials Project"}, "values": {"band_gap_by_DD-r²SCANH_in_eV": 2.53, "excess_of_the_least_direct_gap_over_the_band_gap_by_DD-r²SCANH_in_eV": 0, "electronic_permittivity_by_r²SCAN": 6.16}, "notes_on_the_results": {"notes": ["The DFT code calculated the crystal as relaxed in r²SCAN+rVV10, with no atom moved, in the dielectric-dependent hybrid DD-r²SCANH, which here is r²SCAN with 16.2% exact exchange at every range.", "That share is the inverse of the electronic permittivity, which by perturbation theory in r²SCAN is 6.16, the mean of the principal values 5.44, 6.31 and 6.73.", "Band gap in DD-r²SCANH, with spin–orbit coupling: 2.53 eV, direct, at Γ. Without the coupling the band gap is the same."]}, "run_times": {"this_calculation": ["r²SCAN DFPT permittivity and Born charges with their ground state (40 atoms, 21 k-points, further k-points of its own for the field's response): 5.2 min on 16 vCPUs (Intel Xeon).", "r²SCAN-based global hybrid single point with band energies (40 atoms, 9 k-points, bands at 4 k-points): 2.5 min on 32 vCPUs (AMD EPYC).", "r²SCAN+SOC single point with band energies (40 atoms, 9 k-points, with a search for the band edges over many further k-points): 75 s on 16 vCPUs (Intel Xeon).", "r²SCAN-based global hybrid+SOC single point (40 atoms, 9 k-points): 19 min on 32 vCPUs (AMD EPYC).", "Together these used 13 vCPU-hours."]}}